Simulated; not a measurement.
{"formula": "SrNbO3", "space_group": "R-3c", "property": "optical response and colour of a metal", "method": {"name": "r²SCAN", "program": "dft", "known_error": "In our tests on 21 metals, its reflectance near 633 nm missed the measured one by 4 percentage points in the median, but by 19 to 28 in copper, TiN and AuAl₂, and in an earlier test by 38 in VN."}, "notes": ["The spectrum is that of independent particles, without local fields or spin–orbit coupling. The free electrons' damping isn't calculated, but taken as 0.1 eV. The transitions between bands are smeared by 0.1 eV, and their lifetimes, which would smooth peaks and dips, are left out.", "A reflectance is a flat surface's at normal incidence, and the colour is that of its mirror reflection in daylight. They and ε are means over polarisations. The film is free-standing and has that mean ε, and the sunlight is AM1.5G. The sphere is far smaller than the wavelength, and a value for a range is a mean over photon energy. The dip is the lowest clear local minimum from 390 to 750 nm, and its place is only rough.", "Correlation, which makes the electrons of a narrow d band heavier, is left out, so the real plasma energies are probably lower.", "The lowest plasmon is taken as the first energy at which ε₁ rises through zero with an ε₂ under 2, or under 5 if that zero is sharp. The strongest peak of energy loss can lie far higher."], "structure": {"cell": {"a": 5.71, "c": 13.917}, "sites": [["Sr", "6a", 0, 0, 0.25], ["Nb", "6b", 0, 0, 0], ["O", "18e", 0.4659, 0, 0.25]], "relaxed_in": "r²SCAN", "starting_structure": "a calculated one from the Open Quantum Materials Database"}, "values": {"unscreened_plasma_energy_of_free_electrons_eV": 4.69, "polarisation_of_plasmon_and_onset": "none, as they are those of the mean ε", "lowest_plasmon_eV": 2.22, "interband_onset_eV": null, "width_of_clear_window_above_plasmon_eV": 2.75, "reflectance_percent": {"450 nm": 4, "550 nm": 15, "633 nm": 75, "650 nm": 78}, "permittivity_at_633_nm": {"ε1": -1.4, "ε2": 0.43}, "dip_in_reflectance": {"wavelength_nm": 500, "reflectance_percent": 0}, "interband_ε2": {"0.5 eV": 1.0, "0.75 eV": 0.3, "1 eV": 0.21, "1.25 eV": 0.19, "1.5 eV": 0.17, "2 eV": 0.13, "3 eV": 0.83, "5 eV": 1.2}, "plasmonic_quality_−ε1/ε2_at_633_nm": 3.3, "colour_CIELAB": {"L*": 61, "a*": 50, "b*": 67, "C*": 84}, "sunlight_absorbed_by_an_opaque_piece_percent": 37, "daylight_through_a_10_nm_film_percent": 96, "width_of_hyperbolic_range_eV": 0.0, "absorption_of_a_small_sphere_in_water_um2_per_um3": {"400 to 700 nm": 11, "700 to 1350 nm": 51}, "mean_interband_ε2_from_800_to_2500_nm": 0.29}, "ground_state": {"method": "r²SCAN", "program": "dft", "energy_above_hull_meV_per_atom": 2, "magnetic_order": "none"}, "notes_on_the_results": {"notes": ["With the transitions between bands, the lowest plasmon lies at 2.22 eV, where the mean ε₁ rises through zero and ε₂, with the free electrons' part, is 0.30.", "Up to 8 eV, the mean ε₂ of the transitions between bands has local peaks of 0.89 at 3.1 eV and 6.7 at 6.3 eV. It is already over 1 at 0.3 eV, the lowest energy that is looked at, so no onset is given. But it falls under 1 higher up. Counting only energies below 5 eV, it stays there longest from 0.51 eV, and that stretch ends at 4.97 eV. It stays under 1 from the plasmon up to 4.97 eV, which is a clear window of 2.75 eV.", "Between 0.5 and 5 eV, a small sphere of it in water absorbs with its most prominent peak at 1.69 eV, where its cross-section for each volume is 294 μm² per μm³ and ε is −3.5 + 0.60i. The sphere's plasmon needs ε₁ near −3.5 and a small ε₂."]}, "run_times": {"this_property": ["r²SCAN single point with independent-particle optics (10 atoms, 8×8×8 k-mesh, 105 bands, k·p interpolation between the k-points): 55 s on 4 vCPUs (AMD EPYC)."]}}